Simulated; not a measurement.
{"formula": "MnP4", "space_group": "Cc", "property": "vacancy", "of": {"defect": "P vacancy", "charge": 0}, "method": {"name": "r²SCAN supercell, relaxed in a fixed cell", "program": "dft", "known_error": "In 25 pure metals the vacancy's energy was 0.3 eV from the measured one on average and up to 1.1 eV off, and five vacancies other than O's in compounds with a gap were 0.2 to 1.1 eV too low; no alloy or metallic compound was checked, and of magnetic compounds only two oxides, whose O vacancies were 0.3 and 0.9 eV too high."}, "notes": ["Only the neutral defect was calculated, though in a crystal with a gap a charged one may cost less.", "An element's sites are numbered in the order in which the structure lists them."], "caution": "Some of these results are doubtful; see the notes after them.", "structure": {"cell": {"a": 5.096, "b": 10.503, "c": 10.859, "beta": 93.82}, "sites": [["Mn", "4a", 0, 0.1, 0], ["Mn", "4a", 0.2184, 0.2278, 0.2217], ["P", "4a", 0.0186, 0.1156, 0.7875], ["P", "4a", 0.0303, 0.4183, 0.7624], ["P", "4a", 0.1873, 0.4498, 0.9573], ["P", "4a", 0.1951, 0.2467, 0.4405], ["P", "4a", 0.2885, 0.0555, 0.5215], ["P", "4a", 0.3033, 0.2533, 0.021], ["P", "4a", 0.4135, 0.1199, 0.7113], ["P", "4a", 0.425, 0.4276, 0.6966]], "relaxed_in": "r²SCAN", "starting_structure": "a calculated one from the Materials Project"}, "values": {"formation_energy_with_its_atom_put_in_its_element_eV": null, "element_as": null, "change_of_net_moment_muB": null}, "ground_state": {"method": "r²SCAN", "program": "dft", "energy_above_hull_meV_per_atom": 0, "magnetic_order": "none"}, "notes_on_the_results": {"notes": ["Those differ slightly, which adds to the error of any difference between the runs, and can by itself fail a check.", "Its energy isn't settled. It changes the moments of atoms over 5.1 Å away by up to 0.4 μB, so either its own holes or electrons have settled far from it, or the whole supercell has turned magnetic. In a supercell of 80 atoms that repeats every 10.2 Å, the calculation gave 2.65 eV for the vacancy on P4, against black P (space group Cmce; measured enthalpies usually start from red P or else from white P, which lies higher). The cell's net moment changed by 3.00 μB. A lone vacancy's energy in this crystal may be very different, so nothing here counts as a value. A learned potential (PET-OMat) gave DFT its first guess.", "The remaining notes are on the crystal's structure and ground state.", "At its size, the gap in r²SCAN is typically 20 to 40% too narrow, by our tests, and can be under half the real one."]}, "run_times": {"this_property": ["The learned potential PET-OMat, relaxations of a supercell with a vacancy (79 atoms, 8 defect positions): 72 s on 16 vCPUs (Intel Xeon).", "r²SCAN relaxation in a fixed cell, 17 runs (12 k-points): from 34 s (79 atoms, 8 steps) to 3.3 min (79 atoms, spin-polarised, 9 steps) on 16 vCPUs (AMD EPYC), summing to 27 min.", "r²SCAN single point, 24 runs: from 20 s (20 atoms, 144 k-points) to 3.3 min (79 atoms, 36 k-points, spin-polarised) on 16 vCPUs (AMD EPYC), summing to 43 min.", "r²SCAN single point (20 atoms, 48 k-points): 19 s on 4 vCPUs (AMD EPYC).", "r²SCAN single point, 2 runs (79 atoms, 12 k-points, spin-polarised): 42 to 46 min each on 16 vCPUs (AMD EPYC).", "r²SCAN single point, 2 runs (79 atoms, 12 k-points, spin-polarised): 17 min each on 32 vCPUs (AMD EPYC).", "Together these used 60 vCPU-hours.", "Its runs, timed or not, include those on the perfect crystal, but not any shared ones behind its element's energy."]}}